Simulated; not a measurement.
{"formula": "C14H15AlBCl4NO2", "space_group": "P-1", "property": "orbital make-up of the electronic states", "method": {"name": "r²SCAN+rVV10, with Löwdin's projections of the states", "program": "our DFT code", "known_error": "In our tests on 61 crystals, our DFT code and VASP agreed within 0.05 eV on a centre and 1 point on a share nine times in ten, but another choice of orbitals often changes a share by 10 to 60% of itself, and typically moves a centre by 0.1 eV, or by 0.3 for an early metal's d and 0.7 for a metal's p."}, "notes": ["Our DFT code projects the states on free atoms' orbitals, made orthogonal by Löwdin's method, and our own script averages over energy, so counts and shares are approximate.", "A shell's centre is the mean energy of the middle 80% of its filled states, over all its element's atoms, and its marks are the means around their 10% and 90% points. Its count includes its share of the bonds, so a formally empty shell has one too.", "Energies are from the valence-band top, and states are counted down to −12 eV. A shell may have gaps between its marks, so its centre is a mean and needn't be a level. Weight in a distant band can pull a mark far out, and the centre too.", "The shares of the highest filled and the lowest empty state are means over any states that are degenerate with them. Those within 0.3 eV can differ, since a flatter band nearby can outweigh that state.", "The rest of the states lies in shells that aren't named, such as most elements' outer s, or in no orbital, as between the atoms.", "The remaining notes are on the crystal's structure and ground state.", "In a crystal of molecules, the gap in r²SCAN+rVV10 was typically 35 to 45% narrower than by G₀W₀ in our tests."], "caution": "Some of these results are doubtful; see the notes after them.", "structure": {"cell": {"a": 6.794, "b": 7.574, "c": 17.207, "alpha": 84.74, "beta": 85.98, "gamma": 79.06}, "sites": [["N", "2i", 0.1982, 0.0992, 0.3332], ["H", "2i", 0.0271, 0.9411, 0.408], ["H", "2i", 0.099, 0.5805, 0.8695], ["H", "2i", 0.1055, 0.2178, 0.3469], ["H", "2i", 0.1799, 0.8472, 0.7041], ["H", "2i", 0.1829, 0.5035, 0.1952], ["H", "2i", 0.2238, 0.0158, 0.4527], ["H", "2i", 0.2871, 0.8142, 0.1046], ["H", "2i", 0.2824, 0.8384, 0.3883], ["H", "2i", 0.3133, 0.9546, 0.8184], ["H", "2i", 0.4184, 0.919, 0.2167], ["H", "2i", 0.4162, 0.233, 0.2729], ["H", "2i", 0.3872, 0.7409, 0.9779], ["H", "2i", 0.4322, 0.1996, 0.3765], ["H", "2i", 0.4694, 0.5749, 0.8577], ["H", "2i", 0.5113, 0.013, 0.3192], ["Al", "2i", 0.1953, 0.4399, 0.6246], ["B", "2i", 0.1026, 0.156, 0.9339], ["C", "2i", 0.0236, 0.0807, 0.8647], ["C", "2i", 0.0546, 0.3845, 0.1073], ["C", "2i", 0.08, 0.9223, 0.7465], ["C", "2i", 0.1036, 0.2932, 0.041], ["C", "2i", 0.1255, 0.0419, 0.2624], ["C", "2i", 0.1533, 0.9838, 0.8102], ["C", "2i", 0.1828, 0.8888, 0.1457], ["C", "2i", 0.1812, 0.9626, 0.4011], ["C", "2i", 0.2141, 0.4303, 0.1431], ["C", "2i", 0.2587, 0.9489, 0.2092], ["C", "2i", 0.3005, 0.2489, 0.0108], ["C", "2i", 0.4058, 0.1392, 0.3241], ["C", "2i", 0.4115, 0.3853, 0.113], ["C", "2i", 0.4595, 0.2925, 0.0456], ["O", "2i", 0.0218, 0.7667, 0.0058], ["O", "2i", 0.3024, 0.1616, 0.9437], ["Cl", "2i", 0.1217, 0.5397, 0.3488], ["Cl", "2i", 0.2324, 0.6925, 0.5635], ["Cl", "2i", 0.3059, 0.2171, 0.5561], ["Cl", "2i", 0.346, 0.4078, 0.732]], "relaxed_in": "r²SCAN+rVV10", "starting_structure": "a measured one from the Crystallography Open Database"}, "values": {"filled_shells": {"N 2p": {"electrons_per_atom": 2.8, "centre_eV": -7.53, "lower_mark_eV": -10.6, "upper_mark_eV": -4.4}, "H 1s": {"electrons_per_atom": 0.6, "centre_eV": -5.74, "lower_mark_eV": -9.4, "upper_mark_eV": -3.4}, "Al 3p": {"electrons_per_atom": 0.8, "centre_eV": -3.53, "lower_mark_eV": -4.0, "upper_mark_eV": -2.6}, "B 2p": {"electrons_per_atom": 1.3, "centre_eV": -5.5, "lower_mark_eV": -9.6, "upper_mark_eV": -1.8}, "C 2p": {"electrons_per_atom": 2.8, "centre_eV": -4.92, "lower_mark_eV": -9.3, "upper_mark_eV": -1.1}, "O 2p": {"electrons_per_atom": 4.6, "centre_eV": -5.31, "lower_mark_eV": -9.5, "upper_mark_eV": -2.7}, "Cl 3p": {"electrons_per_atom": 5.5, "centre_eV": -2.51, "lower_mark_eV": -4.3, "upper_mark_eV": -1.6}}, "shares_within_0.3_eV_of_the_valence_band_top_percent": {"C 2p": 83, "O 2p": 13, "B 2p": 3, "the rest": 1}, "shares_within_0.3_eV_of_the_conduction_band_bottom_percent": {"C 2p": 74, "B 2p": 15, "O 2p": 5, "H 1s": 1, "the rest": 4}, "shares_of_the_highest_filled_state_percent": {"C 2p": 82, "O 2p": 14, "B 2p": 3, "the rest": 1}, "shares_of_the_lowest_empty_state_percent": {"C 2p": 74, "B 2p": 17, "O 2p": 4, "H 1s": 1, "the rest": 4}}, "ground_state": {"method": "r²SCAN+rVV10", "program": "our DFT code", "energy_above_hull_meV_per_atom": 172, "magnetic_order": "none"}, "notes_on_the_results": {"notes": ["What a shell has below the lowest energy that is counted, as in the 2s bands of N, O and F, is left out, so its count can be short. That limit may run through a band here, so the marks and centres of N 2p may depend on it."]}, "run_times": {"this_property": ["Our DFT code, r²SCAN+rVV10 single point with density of states (76 atoms, 48 k-points, 288-point k-mesh for the density of states): 7.1 min on 16 vCPUs (Intel Xeon)."]}}